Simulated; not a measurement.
{"formula": "MnPtF6", "space_group": "R-3", "property": "thermal expansion", "method": {"name": "the quasi-harmonic approximation to first order (Grüneisen's relation), by finite displacements in r²SCAN+U", "program": "The DFT code for the forces and stresses, with our own scripts for the phonons and their sums", "known_error": "In our test of r²SCAN on 31 insulators without moments, mostly simple and all bonded in three dimensions, the mean coefficient near 300 K was typically 9% from the measured one, and nine in ten were within 20%, while the seven whose axes were compared, all uniaxial, were typically 1 × 10⁻⁶/K off along an axis and 4 at worst, which a crystal that expands more may exceed."}, "notes": ["The phonons are frozen waves at 2 special wavevectors, in supercells of up to 32 atoms, with the crystal pulled and pushed by up to 0.8%.", "The modes and the stiffness are kept as at 0 K, so above 300 K a real crystal's coefficient usually rises further than these do.", "The full quasi-harmonic approximation, which lets the crystal soften as it swells, tends to overshoot in insulators. Here the full approximation takes each frequency as a straight line in the strain. In our test on seven cubic crystals, a fifth to a third of its rise over the first-order value came from that simplification.", "The listed modes are at the volume of 0 K, and their Grüneisen parameters are for pressure from all sides. A single mode's is less sure than a group's, above all at a low frequency.", "Left out are defects, melting and other changes of phase, and any anharmonicity beyond the modes' shift with strain.", "The spins are held in their order of 0 K at every temperature, so the change of volume as that order is lost, as in Invar, is left out too, as is their heat capacity.", "Heat's excitation of an ion's low-lying d or f levels isn't calculated, so where such levels are unequally filled the axes can be far off.", "A mean coefficient is over the directions, and at one temperature unless a range is named. The bulk moduli are Reuss's bound. Those at 0 and 300 K are the static lattice's at those temperatures' volumes, so they have only the softening that comes from swelling. The modes are grouped by frequency, and their Grüneisen parameters are weighted by heat capacity. Those, the thermal pressures and any compliances are at the volume of 0 K with zero-point motion, and the mean coefficient is the thermal pressure over three times the modulus there.", "Wavevectors q are in the reciprocal axes of the conventional cell.", "The values leave out spin–orbit coupling.", "The remaining notes are on the crystal's structure and ground state.", "In our tests on five chlorides and bromides, the gap in r²SCAN with a U was up to 1.5 eV too narrow. We have tested no fluoride, whose gap may be several eV too narrow.", "r²SCAN+U can choose the wrong magnetic order, or give one to a crystal that really has none."], "caution": "Some of these results are doubtful; see the notes after them.", "structure": {"cell": {"a": 5.083, "c": 14.201}, "sites": [["Mn", "3a", 0, 0, 0], ["Pt", "3b", 0, 0, 0.5], ["F", "18f", 0.0152, 0.3641, 0.2472]], "relaxed_in": "r²SCAN+U (U = 1.7 eV on Mn)", "starting_structure": "a measured one from the Crystallography Open Database"}, "values": {"mean_linear_expansion_at_300_K_1e-6_per_K": 18.4, "expansion_by_axis_at_300_K_1e-6_per_K": {"a": 29, "b": 29, "c": -3.7}, "thermal_pressure_by_axis_at_300_K_MPa_per_K": {"a": 1.3, "b": 1.3, "c": 1.4}, "compliances_at_0_K_per_TPa": {"S11 + S12": 41.7, "S13": -16.5, "S33": 27.0}, "mean_linear_expansion_by_temperature_1e-6_per_K": {"100 K": 9.0, "200 K": 15.8, "300 K": 18.4, "400 K": 19.6, "500 K": 20, "700 K": null, "1000 K": null, "1300 K": null}, "mean_linear_expansion_from_300_to_1000_K_1e-6_per_K": null, "fully_quasi_harmonic_expansion_at_300_K_1e-6_per_K": 21, "mean_gruneisen_parameter_at_300_K": 0.49, "mean_frequency_by_third_of_the_modes_cm-1": {"lowest": 110, "middle": 244, "highest": 504}, "gruneisen_parameter_by_third_of_the_modes": {"lowest": 0.4, "middle": 0.7, "highest": 0.4}, "part_of_mean_expansion_by_third_of_the_modes_1e-6_per_K": {"lowest": 5.3, "middle": 9.0, "highest": 4.0}, "thermal_pressure_at_300_K_MPa_per_K": 1.2, "zero_point_swelling_percent_of_volume": 1.16, "volume_at_300_K_Å3_per_atom": 13.53, "density_at_300_K_g_per_cm3": 5.59, "static_bulk_modulus_GPa": 25, "bulk_modulus_at_0_K_GPa": 23, "bulk_modulus_at_300_K_GPa": 20, "heat_capacity_at_constant_pressure_at_300_K_J_per_K_mol_atoms": 20.9, "specific_heat_at_300_K_J_per_g_K": 0.459, "calculated_wavevectors": [{"at": "q = (0, 1/4, 5/4)", "percent_of_zone": 50.0, "modes_as_cm-1_and_gruneisen_parameter": [[62, -0.1], [71, 0.4], [82, -0.1], [103, 0.6], [107, 0.9], [135, 1.2], [163, 0.0], [164, -0.1], [181, 0.35], [225, 0.56], [230, 0.39], [242, 0.97], [251, 0.85], [255, 0.72], [261, 0.6], [303, 0.78], [312, 0.78], [322, 0.9], [546, 0.26], [550, 0.28], [568, 0.21], [569, 0.2], [570, 0.21], [595, 0.22]]}, {"at": "q = (1/4, 1/4, 3/4)", "percent_of_zone": 50.0, "modes_as_cm-1_and_gruneisen_parameter": [[61, 0.3], [62, -0.1], [82, 0.0], [105, 0.6], [111, 1.4], [124, 0.7], [161, 0.0], [173, 0.01], [181, 0.33], [228, 0.79], [234, 0.58], [241, 0.7], [247, 0.78], [253, 0.82], [262, 0.59], [302, 0.89], [314, 0.75], [323, 0.83], [547, 0.28], [550, 0.28], [567, 0.22], [569, 0.21], [571, 0.2], [593, 0.18]]}]}, "measured": ["Measured: density 5.64 g/cm³ (LiSbF6 type, powder).", "Measured: volume 13.30 Å³/atom (diffraction)."], "ground_state": {"method": "r²SCAN+U", "program": "dft", "energy_above_hull_meV_per_atom": 0, "magnetic_order": "antiferromagnetic"}, "notes_on_the_results": {"notes": ["As a check, a set that samples the zone more coarsely (one special wavevector, in a supercell of 16 atoms) gives a mean coefficient of 19.7 × 10⁻⁶/K and a mean Grüneisen parameter of 0.52, both at 300 K. Along an axis the two sets' coefficients differ by up to 2.4 × 10⁻⁶/K. Both sets were chosen by the learned potential PET-OMat, which gives 25.5 × 10⁻⁶/K for the mean coefficient at 300 K, on a structure that the potential relaxed and DFT didn't.", "By 700 K its length along an axis has changed by over 1.7%, beyond which this first-order theory isn't trusted. At face value, and if the crystal stays solid, its mean coefficients in 10⁻⁶/K are 20.7 at 700 K, 21.0 at 1000 K, 21.2 at 1300 K and an average of 20.4 from 300 to 1000 K, none of which is counted as a result.", "In the coarser set of wavevectors, the Grüneisen parameters of the groups of modes differ by up to 0.10, and their mean frequencies by up to 3%.", "Modes with a negative Grüneisen parameter cancel 2% of what the rest adds to the mean coefficient. In the coarser set that share is 2%.", "In DFT the crystal has no imaginary mode at the wavevectors that were calculated for these numbers, near the volume that zero-point motion gives it. It is stable throughout the zone in the learned potential PET-OMat, on a structure that the potential relaxed and DFT didn't.", "A separate calculation of its harmonic spectrum, by frozen waves, found no imaginary mode at its own wavevectors."]}, "run_times": {"this_property": ["The learned potential PET-OMat, relaxation, and quasi-harmonic phonons in supercells (8-atom unit cell): 2.2 min on 4 vCPUs (AMD EPYC).", "r²SCAN+U single point (16 atoms, 108 k-points, spin-polarised): 17 s on 16 vCPUs (AMD EPYC).", "r²SCAN+U single point, 179 runs (spin-polarised): from 9 s (16 atoms, 108 k-points) to 76 s (32 atoms, 60 k-points) on 16 vCPUs, summing to 1.8 h.", "Together these used 28 vCPU-hours."]}}